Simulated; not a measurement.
{"formula": "Ni5Ga2Te4", "space_group": "P-3m1", "property": "plasma frequency and Fermi velocity", "method": {"name": "r²SCAN+rVV10", "program": "The DFT code and BoltzTraP2 26.3.1", "known_error": "In our tests on 28 metals, its plasma frequencies missed the measured ones by 13% in the median and were mostly too high, most of all in the magnets Fe and FeSn, at 1.7 and 2.6 times the measured."}, "notes": ["BoltzTraP2 interpolated the bands from 294 irreducible k-points. The sums over the Fermi surface are at 300 K, without spin–orbit coupling. The plasma frequency is Drude's, unscreened. All electrons are taken to have one mean free path λ, which isn't calculated. Correlations that make electrons heavier are left out."], "structure": {"cell": {"a": 3.814, "c": 15.4}, "sites": [["Ni", "1a", 0, 0, 0], ["Ni", "2c", 0, 0, 0.1703], ["Ni", "2c", 0, 0, 0.3284], ["Ga", "2d", "1/3", "2/3", 0.254], ["Te", "2d", "1/3", "2/3", 0.593], ["Te", "2d", "1/3", "2/3", 0.9081]], "relaxed_in": "r²SCAN+rVV10", "starting_structure": "a calculated one from the Materials Project"}, "values": {"plasma_frequency_eV": 4.41, "rms_fermi_velocity_1e5_m_per_s": 5.17, "resistivity_times_mean_free_path_1e-16_ohm_m2": 13.5, "lowest_plasma_frequency_eV": 2.81, "highest_plasma_frequency_eV": 5.02, "resistivity_times_mean_free_path_along_best_axis_1e-16_ohm_m2": 10.4, "resistivity_times_mean_free_path_along_worst_axis_1e-16_ohm_m2": 32.4}, "ground_state": {"method": "r²SCAN+rVV10", "program": "dft", "energy_above_hull_meV_per_atom": 74, "magnetic_order": "none"}, "notes_on_the_results": {"notes": ["The plasma frequency is 5.02 eV in the ab plane and 2.81 along c, with a root mean square of 4.41. On their own k-mesh, these sums have 0.49 states per eV and atom at the Fermi level.", "The resistivity times λ is 10.4 × 10⁻¹⁶ Ω m² in the ab plane and 32.4 along c, with a harmonic mean of 13.5."]}, "run_times": {"this_property": ["r²SCAN+rVV10 single point with band energies, 5 runs (11 atoms, 300 k-points): from 8 s (bands at 50 k-points) to 67 s (bands at 320 k-points) on 16 vCPUs, summing to 1.9 min.", "BoltzTraP2, band interpolation and Boltzmann transport, 3 runs (11 atoms, 11 bands): from 4 s (50 irreducible k-points) to 4 s (294 irreducible k-points) on 4 vCPUs (AMD EPYC), summing to 12 s.", "Together these used 32 vCPU-minutes."]}}